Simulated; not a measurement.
{"material": "amorphous Si₅₀Y₃₂Al₁₈ oxide", "nominal_atomic_percent": {"Al": 6.55, "O": 63.64, "Si": 18.18, "Y": 11.64}, "how_its_cells_were_made": "The learned potential PET-MAD-S 1.6 cooled 6 melts of about 99 atoms (starting temperature 3900 to 4200 K) at 87 to 92 K/ps, with its pressure corrected to DFT's, to 45% of their starting temperature, and then to 300 K in a few ps. VASP, in r²SCAN+rVV10 without spin, then relaxed each glass's atoms and volume at 0 K. Springs kept the hot anions from pairing. So fast a quench leaves more disorder than a real glass has, and the composition may really crystallise or unmix.", "cells": 6, "density": {"method": "The volume that VASP's r²SCAN+rVV10 gave after the learned potential's quench.", "known_error": "It was 4% from the measured density (root mean square) in 45 oxide glasses and dense films.", "g_per_cm3": 3.47}, "thermal_conductivity": {"method": "Calculated by the harmonic theory of Allen and Feldman, in r²SCAN+rVV10 without spin, by our plane-wave PAW DFT code. That relaxed each cell's atoms again at its volume, to 0.003 eV/Å, and found its force constants by perturbation theory, at 500 eV and Γ. They were interpolated to 4×4×4 wavevectors, with the long-ranged forces of the Born charges. A mode's diffusivity sums its couplings to the others by the heat flux, and we gave that sum's delta function a Gaussian's standard deviation of 1.3 to 1.4 meV, which is four spacings of the lower half of the modes. The modes have Bose–Einstein statistics, and the structure is frozen at every temperature. Anharmonicity, the long free paths of sound waves, any electrons' heat and a film's interfaces are left out.", "known_error": "It usually reads low, and it failed its check on films. For about 55 bulk oxide glasses at room temperature, it gave a median 0.8 of the measured value, and 0.65 to 1.1 for eight in ten. About a quarter of those were measured as diffusivities, which we multiplied by our own heat capacities. For 19 oxide and nitride films the median was 0.8 too, but that range was 0.5 to 1.6, and it predicted the changes between one laboratory's films no better than assuming none. In–Zn and In–Ga–Zn oxides read 0.45 to 0.75, and no oxide of Hf or Zr could be checked. Other temperatures are nearly unchecked, and the cold values can be much lower still, as Si₃N₄'s was at 100 K.", "numerical_tests": "In tests on three to fourteen oxide cells each, other k-points, a higher cutoff or HSE06 moved the value at 300 K by under 2%. Twice the atoms moved Al₂O₃'s by 2%, and SiO₂'s by −1 ± 8%. VASP's force constants, with our own sum, agreed within 3% in two cells.", "at_300_k_w_per_m_k": 0.792, "its_standard_error_over_the_cells": 0.02, "by_cell_at_300_k_w_per_m_k": {"1": 0.773, "2": 0.825, "3": 0.842, "4": 0.804, "5": 0.715, "6": 0.791}, "thermal_diffusivity_at_300_k_mm2_per_s": 0.381, "by_temperature_w_per_m_k": {"100 K": 0.408, "150 K": 0.559, "200 K": 0.663, "250 K": 0.737, "300 K": 0.792, "400 K": 0.865, "500 K": 0.91, "600 K": 0.938}}, "minimum_thermal_conductivity": {"method": "Cahill and Pohl's formula, for comparison, with the speeds of sound from Voigt's averages of VASP's r²SCAN+rVV10 elastic constants. For those a learned potential proposed how the ions follow a strain.", "known_error": "For about 75 oxides and nitrides, the value at 300 K was a median 1.0 times the measured one, and 0.7 to 1.6 for eight in ten. Such cells' Young's moduli average about a fifth under the measured ones, so the speeds are probably a tenth low.", "longitudinal_and_transverse_speeds_km_per_s": [5.89, 3.28], "at_300_k_w_per_m_k": 1.1, "at_high_temperature_w_per_m_k": 1.2}, "thermodynamics": {"method": "Our harmonic sums over the same r²SCAN+rVV10 modes of our DFT code, at constant volume.", "known_error": "They weren't checked against measurements. They leave out anharmonicity, expansion, the glass transition and the configurational entropy.", "heat_capacity_j_per_g_k": {"100 K": 0.226, "150 K": 0.351, "200 K": 0.453, "250 K": 0.534, "300 K": 0.599, "400 K": 0.693, "500 K": 0.754, "600 K": 0.794}, "vibrational_entropy_at_300_k_j_per_k_and_mole_of_atoms": 16.1, "zero_point_energy_mev_per_atom": 89.2}, "vibrations": {"method": "Our sums over the same harmonic r²SCAN+rVV10 modes and Allen–Feldman diffusivities of our DFT code, with the cells pooled. A participation ratio is 1 where all atoms share a mode's energy equally.", "known_error": "They weren't checked against measurements. In four cells of various glasses, VASP's wavenumbers agreed within about 5 cm⁻¹ (root mean square). So small a cell describes the lowest band poorly, and overstates a localised mode's participation ratio.", "columns": ["per cent of the modes", "their mean diffusivity in mm²/s", "per cent of the conductivity at 300 K", "their mean participation ratio at Γ", "per cent of the infrared intensity at Γ, by the Born charges of every cell"], "by_wavenumber_per_cm": {"0 to 100": [5.9, 0.776, 18.1, 0.29, 0.6], "100 to 200": [15.3, 0.528, 30.8, 0.36, 3.2], "200 to 300": [14.7, 0.378, 19.8, 0.44, 6.4], "300 to 400": [13.1, 0.289, 12.1, 0.41, 8.2], "400 to 500": [12.1, 0.276, 9.2, 0.4, 11.3], "500 to 600": [8.4, 0.233, 4.6, 0.33, 7.5], "600 to 700": [5.2, 0.184, 1.8, 0.27, 5.0], "700 to 800": [5.1, 0.142, 1.1, 0.2, 6.3], "800 to 900": [4.4, 0.089, 0.4, 0.1, 12.2], "900 to 1000": [7.6, 0.159, 1.1, 0.16, 19.8], "1000 to 1100": [6.2, 0.208, 0.9, 0.15, 14.0], "1100 to 1200": [2.2, 0.204, 0.2, 0.08, 5.3]}}, "dielectric_response": {"method": "Perturbation theory in r²SCAN+rVV10 by our DFT code, on a shifted 2×2×2 mesh, with the ions' part from the harmonic modes at Γ. One soft mode can dominate that part in a cell, so these are medians over every cell.", "known_error": "These weren't themselves checked against measurements. In 356 oxide cells both constants were a median 2% above those of a method in VASP, whose static constant erred by about 25% against measured oxides. That one was 1.6 to 1.8 times too high for five of nine films with much La or Zr, and only 0.4 to 0.6 of the four highest measured constants, those of Nb₂O₅, SrTa₂O₆, LaLuO₃ and a bismuth borate.", "electronic_dielectric_constant": 2.83, "static_dielectric_constant": 9.07, "mean_born_charges_e": {"Al": 2.77, "O": -1.86, "Si": 3.19, "Y": 3.64}}, "run_times": ["r²SCAN+rVV10 relaxation, perturbation theory with a field and Allen–Feldman sums in our DFT code, 6 runs (99 atoms): 344 to 495 s each on 16 vCPUs (AMD EPYC)."]}